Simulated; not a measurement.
{"material": "amorphous Fe₆₃Ni₂₃Nb₁₄", "nominal_atomic_percent": {"Fe": 63.0, "Nb": 14.0, "Ni": 23.0}, "how_its_cells_were_made": "The learned potential PET-OMat-S 1.0 cooled 4 melts of about 100 atoms (starting temperature 1600 to 1900 K) at 13 to 15 K/ps, with its pressure corrected to DFT's, to 45% of their starting temperature, and then to 300 K in a few ps. VASP, in r²SCAN at one k-point, with collinear spin from a ferromagnetic start, then relaxed each glass's atoms and volume at 0 K. So fast a quench leaves more disorder than a real glass has, and the composition may really crystallise or unmix.", "cell": "Number 2 of 4. One cell's values scatter about the glass's.", "atoms_in_the_cell": {"Fe": 63, "Nb": 14, "Ni": 23}, "structure": {"method": "A learned potential's quench, relaxed in r²SCAN by VASP.", "cubic_cell_side_angstrom": 10.784, "positions_angstrom": {"Fe": [[0.92, 0.63, 7.3], [4.96, 4.65, 10.53], [7.48, 9.96, 7.92], [1.54, 3.73, 6.97], [2.84, 9.33, 3.58], [6.26, 6.75, 4.42], [2.88, 9.06, 10.21], [8.82, 4.87, 0.54], [2.1, 5.44, 5.15], [9.33, 2.57, 0.46], [7.57, 8.14, 3.15], [7.0, 5.56, 9.96], [4.04, 0.87, 2.71], [8.69, 3.77, 9.01], [7.77, 5.9, 7.76], [5.74, 1.12, 0.92], [2.91, 10.11, 6.21], [8.69, 10.42, 3.49], [4.36, 6.64, 6.03], [9.28, 10.41, 6.17], [8.12, 1.65, 7.38], [10.26, 2.67, 6.98], [6.18, 2.37, 3.3], [10.57, 1.62, 2.75], [1.82, 10.71, 1.64], [0.65, 9.44, 5.49], [5.75, 1.13, 7.67], [5.31, 7.49, 10.68], [1.86, 2.2, 9.0], [0.28, 9.97, 3.22], [10.2, 1.75, 9.2], [4.44, 9.8, 1.25], [3.23, 6.42, 10.1], [3.6, 6.89, 3.72], [2.56, 4.58, 3.0], [7.35, 4.51, 4.3], [3.43, 4.05, 8.67], [0.18, 7.03, 6.08], [9.53, 8.66, 10.1], [6.87, 0.35, 5.53], [6.21, 10.45, 3.12], [6.38, 7.7, 7.04], [3.24, 0.9, 0.14], [0.9, 8.62, 0.84], [7.92, 7.18, 0.75], [6.9, 3.21, 0.36], [10.23, 5.24, 7.4], [6.01, 2.74, 5.71], [5.2, 9.75, 6.84], [5.02, 8.79, 4.65], [10.75, 1.13, 5.09], [9.33, 6.37, 9.43], [9.58, 8.16, 4.51], [3.99, 4.32, 6.37], [2.11, 0.74, 4.3], [10.32, 6.59, 0.89], [4.85, 4.75, 4.04], [2.46, 7.9, 5.69], [3.87, 8.22, 8.09], [7.63, 1.21, 9.8], [3.19, 0.04, 8.53], [5.4, 7.92, 2.33], [4.56, 3.17, 1.78]], "Nb": [[5.36, 10.1, 9.56], [0.9, 7.13, 3.37], [6.5, 5.36, 1.9], [0.98, 8.86, 8.05], [2.67, 3.78, 0.34], [8.51, 2.09, 4.63], [7.24, 9.6, 0.81], [9.91, 10.77, 0.72], [3.47, 1.9, 6.83], [0.42, 4.38, 9.72], [0.14, 4.18, 2.08], [2.27, 6.11, 7.71], [10.21, 4.61, 4.78], [6.17, 3.6, 8.28]], "Ni": [[1.7, 6.0, 1.05], [3.73, 2.74, 4.29], [3.04, 7.93, 1.55], [8.42, 6.39, 5.56], [4.06, 5.8, 1.63], [8.97, 6.08, 2.94], [1.32, 3.03, 4.56], [0.89, 7.06, 9.7], [8.46, 3.54, 2.51], [5.05, 6.03, 8.36], [9.13, 8.08, 7.36], [0.84, 1.98, 0.45], [6.18, 5.18, 6.23], [4.73, 2.13, 9.7], [2.18, 2.27, 2.39], [7.93, 1.26, 1.91], [9.66, 10.42, 8.56], [9.56, 8.5, 2.0], [1.08, 10.72, 9.85], [8.25, 3.94, 6.49], [4.65, 0.55, 4.92], [7.27, 7.94, 9.23], [7.47, 8.92, 5.41]]}}, "density": {"method": "The volume that VASP's r²SCAN gave after the learned potential's quench.", "known_error": "Against 31 measured amorphous metals it was 3% high on average, and its root-mean-square error in a change was 9%.", "g_per_cm3": 8.17}}